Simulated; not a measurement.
{"material": "WBe2", "space_group": "P6_3/mmc (194)", "method": "Plane-wave PAW DFT in our DFT code, on a perfect, fully ordered crystal, which may really be disordered, or stable only at another pressure or temperature. The main method, r²SCAN, relaxed it at 0 K within its space group, and searched its primitive cell for a lower electronic or magnetic state. Its Fermi surface is in r²SCAN, PBEsol, LAK (the meta-GGA of Lebeda, Aschebrock and Kümmel), HSE06 and r²SCAN with spin–orbit coupling, all from that structure and any moments, with no further search. Spin–orbit coupling is left out unless it's named. The interpolated bands were cut into sheets at a row of energies, for a thermal mean at 295 K, and Chambers's formula was summed over the electrons' semiclassical orbits on them, without magnetic breakdown. Except in any section on phonons, the scattering isn't calculated. Every state is assumed to have either the same mean free path λ or the same relaxation time, whose size then cancels from the weak-field Hall coefficient. In r²SCAN, PBEsol, LAK and HSE06 the sheets are the program's coarser ones, since the run with the usual ones failed. The Hall tensors for assumed scattering in r²SCAN, PBEsol, LAK and HSE06, at 295 K, and any bands' parts of them, come instead from further runs, in which our own code summed the weak-field limit of Chambers's formula over the sheets' triangles, with no orbits. Those sheets were cut at the usual accuracy.", "definitions": "The Hall tensor R is that of E = (R B) × J, and is negative for electrons. Its mean is a third of its trace. The Hall density is 1/|eR|, from that mean, and counts the carriers only for a single round pocket. ρλ is the resistivity times an equal path, and its mean is that of the mean conductivity. The Hall mobility is the size of the mean R over the mean resistivity, so in an anisotropic metal it mixes directions. It's left out where the anisotropy is extreme, or puts it above the mobility for every choice of axes. The ballistic conductance is per area of the named plane. x lies along a, y in the plane of a and b, and z at right angles to both.", "tests": "Our tests, as shares of a Hall tensor's largest component (or of 0.5e-10 m³/C, if that is more), for assumed scattering: in the main method, finer meshes and sheets moved about 4,000 metals' tensors at 0 K by a median 0.3%, about one in 100 by over 10%, and the worst by 56%. Our own sum over the triangles stands in for the orbits where the usual sheets failed, where ρλ differs over tenfold between directions, or where the tensors at 0 and 295 K lie very far apart. In PBEsol, VASP with BoltzTraP2 repeated 131 cells of up to 8 atoms within a median 2.5% for equal paths and 5% for equal times, though a tenth were over about 20% off, and the worst 73%. The finer settings moved the mean transverse magnetoresistance at 100 T nm by a median 0.3% of itself and up to 20%, where it's over 0.001%. HSE06's k-mesh is twice as coarse as the others', and neither it nor the phonons' meshes were tested.", "lab_check": "Our Hall coefficients missed their lab check, which was fixed beforehand for equal paths. In 15 nonmagnetic compounds at room temperature, two of them silicides and none an aluminide, the main method's differed from the measured ones by a median 59%, with one sign wrong, and 5 of 14 elements' signs were wrong too. For equal times the compounds' differed by 57%, with no sign wrong. With the phonons' own scattering they differed by 39%, with no sign wrong, in the 14 that gave a value. Most of the measurements are of films or were read off figures, and three doubtful ones were left out. Other studies of three of our worst misses, which we looked for only afterwards, differ from those used by up to tenfold and lie nearer to ours, so these figures may overstate our errors up to twofold.", "series": ["Crystals in P6_3/mmc with 2+6 Be and 4 X in the primitive cell: Hall coefficients"], "doubts": ["Some of these results are doubtful; see the notes after them."], "with_the_phonons'_scattering": "Its phonons weren't calculated, so its stability is unchecked too.", "Hall_coefficient_at_295_K_for_assumed_scattering_1e-10_m3_C": {"r²SCAN": {"equal_mean_free_paths": {"field along a": 3.69, "field along c": 4.92, "mean": 4.1}, "equal_relaxation_times": {"field along a": -2.88, "field along c": 1.17, "mean": -1.53}}, "PBEsol": {"equal_mean_free_paths": {"field along a": 2.74, "field along c": 4.7, "mean": 3.4}, "equal_relaxation_times": {"field along a": -4.56, "field along c": 0.711, "mean": -2.81}}, "LAK": {"equal_mean_free_paths": {"field along a": 5.67, "field along c": 6.0, "mean": 5.78}, "equal_relaxation_times": {"field along a": 0.818, "field along c": 1.78, "mean": 1.14}}, "HSE06": {"equal_mean_free_paths": {"field along a": 5.79, "field along c": 5.37, "mean": 5.65}, "equal_relaxation_times": {"field along a": 1.11, "field along c": 0.884, "mean": 1.04}}, "r²SCAN with spin–orbit coupling": {"equal_mean_free_paths": {"field along a": 4.43, "field along c": 2.62, "mean": 3.83}, "equal_relaxation_times": {"field along a": -3.5, "field along c": -2.17, "mean": -3.06}}}, "its_mean_for_equal_paths": {"sign": "All 5 methods with a value have it positive, though they share that assumption.", "range_across_methods_1e-10_m3_C": 2.38, "as_percent_of_their_mean_size": 52.0, "equal_times_give_the_opposite_sign_in": ["r²SCAN", "PBEsol", "r²SCAN with spin–orbit coupling"]}, "from_that_mean": {"LAK": {"sign": "as of holes", "Hall_density_1e22_per_cm3": 1.08, "Hall_density_per_atom": 0.112, "Hall_mobility_for_each_nm_of_path_cm2_V_s": 2.92}, "HSE06": {"sign": "as of holes", "Hall_density_1e22_per_cm3": 1.1, "Hall_density_per_atom": 0.115, "Hall_mobility_for_each_nm_of_path_cm2_V_s": 2.82}}, "by_band_in_r²SCAN_for_equal_paths": {"about": "The bands near the Fermi level, upwards in energy, but for those with next to no part. Two that a screw axis sticks together on a face of the zone count as one.", "bands": [{"percent_of_the_conductivity": 60.6, "part_of_the_mean_Hall_coefficient_1e-10_m3_C": 7.9}, {"percent_of_the_conductivity": 39.4, "part_of_the_mean_Hall_coefficient_1e-10_m3_C": -3.8}]}, "magnetoresistance": {"about": "The rise of the resistivity in a field, in % and to no finer than 0.001, for equal paths. It depends only on the field times the path. A mean is over fields and currents along x, y and z. These values have no lab check.", "transverse_mean": {"r²SCAN": {"100 T nm": 2.9, "1000 T nm": 81.0}, "PBEsol": {"100 T nm": 3.0, "1000 T nm": 76.0}, "LAK": {"100 T nm": 3.0, "1000 T nm": 88.0}, "HSE06": {"100 T nm": 3.1, "1000 T nm": 90.0}, "r²SCAN with spin–orbit coupling": {"100 T nm": 2.1, "1000 T nm": 79.0}}, "longitudinal_mean": {"r²SCAN": {"100 T nm": 1.6, "1000 T nm": 29.0}, "PBEsol": {"100 T nm": 1.5, "1000 T nm": 25.0}, "LAK": {"100 T nm": 1.8, "1000 T nm": 38.0}, "HSE06": {"100 T nm": 1.8, "1000 T nm": 39.0}, "r²SCAN with spin–orbit coupling": {"100 T nm": 1.1, "1000 T nm": 24.0}}, "in_r²SCAN_at_100_T_nm": {"field along x": {"current along x": 1.9, "current along y": 3.7, "current along z": 2.9}, "field along y": {"current along x": 3.7, "current along y": 2.0, "current along z": 3.0}, "field along z": {"current along x": 2.2, "current along y": 2.2, "current along z": 0.87}}}, "Fermi_surface": {"r²SCAN": {"rho_lambda_1e-16_ohm_m2": {"along a": 21.2, "along c": 13.2, "mean": 17.6}, "mean_speed_1e5_m_s": 4.32, "ballistic_conductance_1e15_S_m2": {"(0001)": 0.509, "(10-10)": 0.373, "(11-20)": 0.382, "(10-11)": 0.41}}, "PBEsol": {"rho_lambda_1e-16_ohm_m2": {"along a": 19.8, "along c": 12.9, "mean": 16.8}, "mean_speed_1e5_m_s": 4.06, "ballistic_conductance_1e15_S_m2": {"(0001)": 0.523, "(10-10)": 0.397, "(11-20)": 0.403, "(10-11)": 0.431}}, "LAK": {"rho_lambda_1e-16_ohm_m2": {"along a": 24.3, "along c": 14.4, "mean": 19.8}, "mean_speed_1e5_m_s": 4.66, "ballistic_conductance_1e15_S_m2": {"(0001)": 0.461, "(10-10)": 0.331, "(11-20)": 0.336, "(10-11)": 0.363}}, "HSE06": {"rho_lambda_1e-16_ohm_m2": {"along a": 24.1, "along c": 14.9, "mean": 20.0}, "mean_speed_1e5_m_s": 5.11, "ballistic_conductance_1e15_S_m2": {"(0001)": 0.449, "(10-10)": 0.331, "(11-20)": 0.336, "(10-11)": 0.36}}, "r²SCAN with spin–orbit coupling": {"rho_lambda_1e-16_ohm_m2": {"along a": 26.5, "along c": 16.7, "mean": 22.2}, "mean_speed_1e5_m_s": 3.66, "ballistic_conductance_1e15_S_m2": {"(0001)": 0.4, "(10-10)": 0.299, "(11-20)": 0.306, "(10-11)": 0.326}}}, "at_0_K": {"Hall_coefficient_1e-10_m3_C": {"r²SCAN": {"equal_mean_free_paths": {"field along a": 5.38, "field along c": 1.66, "mean": 4.14}, "equal_relaxation_times": {"field along a": -1.9, "field along c": 0.329, "mean": -1.16}}}, "largest_change_of_a_component_with_finer_meshes_and_sheets_in_r²SCAN": {"equal_mean_free_paths": {"1e-10_m3_C": 0.016, "percent_of_the_largest_component": 0.3}, "equal_relaxation_times": {"1e-10_m3_C": 0.003, "percent_of_the_largest_component": 0.2}}}, "copper_calculated_likewise": {"Hall_coefficient_at_295_K_1e-10_m3_C": {"with_the_phonons'_scattering": {"r²SCAN": -0.399, "PBEsol": -0.389, "RPBE": -0.477}, "equal_mean_free_paths": {"r²SCAN": -0.357, "PBEsol": -0.358, "LAK": -0.35, "HSE06": -0.375}, "equal_relaxation_times": {"r²SCAN": -0.452, "PBEsol": -0.453, "LAK": -0.444, "HSE06": -0.472}}, "transverse_magnetoresistance_at_100_T_nm_percent": {"r²SCAN": 0.027, "PBEsol": 0.027, "LAK": 0.027, "HSE06": 0.028}}, "structure_in_r²SCAN": {"conventional_cell": {"lengths_A": [4.4408, 4.4408, 7.3038], "angles_deg": [90.0, 90.0, 120.0]}, "primitive_vectors_A": [[4.4408, 0.0, 0.0], [-2.2204, 3.8459, 0.0], [0.0, 0.0, 7.3038]], "fractional_sites": [["W", 0.3333, 0.6667, 0.0628], ["W", 0.6667, 0.3333, 0.5628], ["W", 0.6667, 0.3333, 0.9372], ["W", 0.3333, 0.6667, 0.4372], ["Be", 0.0, 0.0, 0.0], ["Be", 0.0, 0.0, 0.5], ["Be", 0.8298, 0.6595, 0.25], ["Be", 0.3405, 0.1702, 0.25], ["Be", 0.8298, 0.1702, 0.25], ["Be", 0.1702, 0.3405, 0.75], ["Be", 0.6595, 0.8298, 0.75], ["Be", 0.1702, 0.8298, 0.75]]}, "notes_on_the_results": {"doubts": ["The mean Hall coefficient's sign depends on the scattering: r²SCAN's for equal paths is the opposite of that for equal times, and so may be wrong.", "In HSE06 the Hall tensor's terms change sharply with energy, which our row of energies may not resolve, so at 295 K it may be 10% off or more."]}, "run_times": ["r²SCAN relaxation of the crystal, with a search for lower electronic states, in our DFT code (12 atoms): 44 s on 32 vCPUs (AMD EPYC).", "r²SCAN Fermi sheets at 295 K, with their orbits in a magnetic field, in our DFT code, in which at least one calculation stopped for want of memory: 48 s on 16 vCPUs (Intel Xeon).", "r²SCAN Fermi sheets at 295 K, with their orbits in a magnetic field, in our DFT code (12 atoms): 29 s on 16 vCPUs (AMD EPYC).", "r²SCAN Fermi sheets at 0 K, with their orbits in a magnetic field, in our DFT code, 2 runs (12 atoms): 47 to 72 s each on 16 vCPUs (Intel Xeon).", "PBEsol Fermi sheets at 295 K, with their orbits in a magnetic field, in our DFT code, in which at least one calculation stopped for want of memory: 30 s on 16 vCPUs (Intel Xeon).", "PBEsol Fermi sheets at 295 K, with their orbits in a magnetic field, in our DFT code (12 atoms): 35 s on 16 vCPUs (Intel Xeon).", "LAK Fermi sheets at 295 K, with their orbits in a magnetic field, in our DFT code, in which at least one calculation stopped for want of memory: 135 s on 16 vCPUs (Intel Xeon).", "LAK Fermi sheets at 295 K, with their orbits in a magnetic field, in our DFT code (12 atoms): 69 s on 16 vCPUs (Intel Xeon).", "HSE06 Fermi sheets at 295 K, with their orbits in a magnetic field, in our DFT code, in which at least one calculation stopped for want of memory: 58 s on 16 vCPUs (Intel Xeon).", "HSE06 Fermi sheets at 295 K, with their orbits in a magnetic field, in our DFT code (12 atoms): 50 s on 16 vCPUs (AMD EPYC).", "r²SCAN with spin–orbit coupling Fermi sheets at 295 K, with their orbits in a magnetic field, in our DFT code (12 atoms): 309 s on 16 vCPUs (Intel Xeon).", "r²SCAN Fermi sheets at 295 K, for the sum over their triangles, in our DFT code (12 atoms): 451 s on 16 vCPUs (Intel Xeon).", "PBEsol Fermi sheets at 295 K, for the sum over their triangles, in our DFT code (12 atoms): 265 s on 16 vCPUs (Intel Xeon).", "LAK Fermi sheets at 295 K, for the sum over their triangles, in our DFT code (12 atoms): 251 s on 16 vCPUs (Intel Xeon).", "HSE06 Fermi sheets at 295 K, for the sum over their triangles, in our DFT code (12 atoms): 404 s on 16 vCPUs (Intel Xeon)."]}